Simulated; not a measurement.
{"formula": "Li2PuSn3Se6", "space_group": "C2/m", "property": "band gap", "method": {"name": "HSE06, without phonons or spin–orbit coupling", "program": "dft", "known_error": "In our tests HSE06 left no gap in two magnets that are measured to have one of about 1 eV or more."}, "notes": ["The calculation keeps the crystal's symmetry, so it could miss a gap that needs orbitals or charges to order, or atoms to pair.", "The remaining notes are on the crystal's structure and ground state.", "A partly filled 5f shell has several states in r²SCAN, and a calculation can end in one that is up to 0.1 eV per atom above the lowest, with another gap and another ranking of the magnetic orders.", "r²SCAN puts the filled 5f levels of plutonium too high and the empty ones too low, so the real gap may be much wider than r²SCAN's.", "r²SCAN+rVV10 can choose the wrong magnetic order, or give one to a crystal that really has none."], "caution": "Some of these results are doubtful; see the notes after them.", "structure": {"cell": {"a": 7.085, "b": 12.203, "c": 7.265, "beta": 108.21}, "sites": [["Li", "4g", 0, 0.3252, 0], ["Pu", "2a", 0, 0, 0], ["Sn", "2d", 0, 0.5, 0.5], ["Sn", "4h", 0, 0.1649, 0.5], ["Se", "4i", 0.2461, 0, 0.7533], ["Se", "8j", 0.2451, 0.1633, 0.2308]], "relaxed_in": "r²SCAN+rVV10", "starting_structure": "a calculated one from the Alexandria database"}, "values": {"band_gap_eV": 0.0}, "ground_state": {"method": "r²SCAN+rVV10", "program": "dft", "energy_above_hull_meV_per_atom": 59, "band_gap_eV": 0.13, "band_gap_with_spin_orbit_eV": 0.15, "magnetic_order": "antiferromagnetic", "kind_of_order_is_decided_in_this_method": false}, "notes_on_the_results": {"notes": ["HSE06 closes the semilocal gap, though in our runs on magnetic salts it nearly always widened so narrow a gap, so its electrons may have settled in another state.", "The valence and conduction bands overlap, by at least 0.32 eV.", "The remaining notes are on the crystal's structure and ground state.", "The ground state's moments on plutonium are the spins alone, without the orbital moments that spin–orbit coupling brings. The real moments on plutonium, and their order, may be quite different, or they may vanish.", "The ground state's band edges weren't searched for again with spin–orbit coupling, so its gap with that may be too wide.", "A run with spin–orbit coupling can settle in several states, so it was started both afresh and from the saved density of a run without the coupling. The start from the density gives the values with the coupling, since it ended 10 meV per Pu atom below the fresh start, which had no gap, or one under 0.05 eV. These starts can't rule out a still lower state. Each run that read the density was on the DFT code, and its time includes a repeat of the run that saved it.", "The magnetic order is undecided, since the states that were compared may fill their orbitals differently."]}, "run_times": {"this_property": ["HSE06 single point with band energies, 4 runs (24 atoms, 12 k-points, spin-polarised): from 13 min to 60 min (both of those: bands at 9 k-points) on 32 vCPUs (AMD EPYC), summing to 1.7 h.", "PBEsol+U single point, 3 runs (24 atoms, 4 k-points, spin-polarised): 17 to 80 s each on 4 vCPUs (AMD EPYC), summing to 1.9 min.", "PBEsol+U search for the lowest filling of the orbitals (24 atoms, 4 k-points, spin-polarised, light settings): 4.0 min on 4 vCPUs (AMD EPYC).", "Together these used 56 vCPU-hours."]}}